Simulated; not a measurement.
{"formula": "CaAgAs", "space_group": "P6_3mc", "property": "band gap", "method": {"name": "HSE06, without phonons or spin–orbit coupling, but for the values that name the coupling", "program": "dft", "known_error": "In our tests on 80 compounds of Cu or Ag, HSE06 missed the measured gap by 0.35 eV on average, and was usually too narrow."}, "notes": ["The change that spin–orbit coupling makes to the gap is from HSE06 made self-consistent with it."], "values": {"band_gap_eV": 0.52, "gap_type": "direct", "valence_top_at": "Γ", "conduction_bottom_at": "Γ", "least_direct_gap_eV": 0.52, "band_gap_with_spin_orbit_eV": 0.46, "least_direct_gap_with_spin_orbit_eV": 0.46}, "structure": {"cell": {"a": 4.466, "c": 7.684}, "sites": [["Ca", "2a", 0, 0, 0], ["Ag", "2b", "1/3", "2/3", 0.232], ["As", "2b", "1/3", "2/3", 0.7798]], "relaxed_in": "r²SCAN", "starting_structure": "a calculated one from the Open Quantum Materials Database"}, "ground_state": {"method": "r²SCAN", "program": "dft", "energy_above_hull_meV_per_atom": 41, "band_gap_eV": 0.3, "magnetic_order": "none"}, "notes_on_the_results": {"notes": ["The remaining notes are on the crystal's structure and ground state.", "The crystal lies 41 meV per atom above another structure of this formula, a measured one (COD 7209305) in space group P-62m."]}, "run_times": {"this_property": ["HSE06 single point (6 atoms, 144 k-points): 13 s on 16 vCPUs (AMD EPYC).", "HSE06 single point with band energies (6 atoms, 144 k-points, bands at 3 k-points): 25 s on 16 vCPUs (AMD EPYC).", "r²SCAN+SOC single point with band energies (6 atoms, 144 k-points, with a search for the band edges over many further k-points): 5 s on 16 vCPUs (AMD EPYC).", "HSE06+SOC single point (6 atoms, 144 k-points): 2.8 min on 16 vCPUs (Intel Xeon).", "HSE06+SOC single point with band energies (6 atoms, 144 k-points, bands at 3 k-points): 4.7 min on 16 vCPUs (Intel Xeon).", "Together these used 2.2 vCPU-hours."]}}